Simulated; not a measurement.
{"formula": "V", "space_group": "Im-3m", "property": "relaxed structure and ground state", "method": {"name": "rev-vdW-DF2", "program": "VASP 6.6.1", "in_general": "The crystal is relaxed with density functional theory in VASP, a plane-wave PAW code, using rev-vdW-DF2, a nonlocal van der Waals functional, with spin. DFT starts from a learned potential's guess (PET-MAD or PET-OMat) where that lies near the starting structure, and from the starting structure too where the guess goes far. A few collinear magnetic orders are tried wherever a moment survives, and the relaxation keeps the starting symmetry unless such an order lowers it. All this is at 0 K, for perfectly ordered crystals, without zero-point energy, spin–orbit coupling or a Hubbard U. VASP gives the energies, forces and stresses, and our own optimiser moves the atoms and the cell, with the stress corrected for the finite cutoff."}, "structure": {"cell": {"a": 2.974}, "sites": [["V", "2a", 0, 0, 0]], "relaxed_in": "rev-vdW-DF2", "starting_structure": "a measured one from the Crystallography Open Database", "before_relaxation": {"space_group": "Im-3m", "cell": {"a": 3.026}, "sites": [["V", "2a", 0, 0, 0]]}}, "values": {"volume_Å3_per_atom": 13.15, "density_g_per_cm3": 6.43, "formation_energy_eV_per_atom": 0.0, "band_gap_eV": 0.0, "magnetic_order": "none"}, "measured": ["Measured at 300 K: a = 3.026 Å (Evans et al., Inorganic Chemistry, 2009; COD 4302557). The relaxed volume is 5.1% smaller."], "notes_on_the_results": {"notes": ["Relaxed V: space group Im-3m, 1 atom in the primitive cell, 13.15 Å³ per atom, 6.43 g/cm³", "Neighbours: V has 14 V (8 at 2.58 and 6 at 2.97 Å).", "Formation energy: 0.000 eV per atom, from bcc V (space group Im-3m).", "Magnetism: no moments. No lower state came from starting with parallel or opposed spins.", "Band gap (rev-vdW-DF2): none, so it is a metal. The density of states at the Fermi level, averaged over about 0.1 eV, is 1.79 per eV per atom."]}, "run_times": {"this_calculation": ["VASP, rev-vdW-DF2 single point, 7 runs (light settings): from 7 s (1 atom, 2,916 k-points) to 23 s (2 atoms, 2,048 k-points, spin-polarised) on 16 vCPUs, summing to 86 s.", "The learned potential PET-OMat, finite-difference Hessian to precondition DFT's relaxation, 2 runs (1 atom): 10 s each on 4 vCPUs (AMD EPYC).", "VASP, rev-vdW-DF2 relaxation, 2 runs (1 atom): 16 s (15×15×15 k-mesh, 2 steps) and 42 s (21×21×21 k-mesh, 3 steps) on 16 vCPUs.", "VASP, rev-vdW-DF2 single point with band energies (1 atom, 15×15×15 k-mesh, bands at 256 k-points): 20 s on 16 vCPUs (Intel Xeon).", "Together these used 45 vCPU-minutes."]}}